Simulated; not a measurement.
{"formula": "Sc2Pd4GaSi", "space_group": "Amm2", "property": "orbital make-up of the electronic states", "method": {"name": "r²SCAN, with Löwdin's projections of the states", "program": "our DFT code", "known_error": "In our tests on 61 crystals, our DFT code and VASP agreed within 0.05 eV on a centre and 1 point on a share nine times in ten, but another choice of orbitals often changes a share by 10 to 60% of itself, and typically moves a centre by 0.1 eV, or by 0.3 for an early metal's d and 0.7 for a metal's p."}, "notes": ["Our DFT code projects the states on free atoms' orbitals, made orthogonal by Löwdin's method, and our own script averages over energy, so counts and shares are approximate.", "A shell's centre is the mean energy of the middle 80% of its filled states, over all its element's atoms, and its marks are the means around their 10% and 90% points. Its count includes its share of the bonds, so a formally empty shell has one too.", "Energies are from the Fermi level, and states are counted down to −12 eV, or −17 for Sc 3d, Ga 4s, Ga 4p and Si 3p. A shell may have gaps between its marks, so its centre is a mean and needn't be a level. Weight in a distant band can pull a mark far out, and the centre too.", "Densities of states are of both spins, and are converged to about 5%, except beside narrow peaks and in dips. Those at the Fermi level are averaged over about 0.1 eV, so beside a steep edge they take in its tail.", "The rest of the states lies in shells that aren't named, such as most elements' outer s, or in no orbital, as between the atoms. Most metals' empty p shells aren't projected on, so their neighbours' counts and shares take in part of that weight.", "The d shell of Sc is wide enough to take in part of the neighbours' states, so its weight in the filled states and at the Fermi level can be too high."], "values": {"filled_shells": {"Sc 3d": {"electrons_per_atom": 1.7, "centre_eV": -2.17, "lower_mark_eV": -5.3, "upper_mark_eV": -0.3}, "Pd 4d": {"electrons_per_atom": 9.2, "centre_eV": -3.57, "lower_mark_eV": -5.1, "upper_mark_eV": -2.0}, "Ga 4s": {"electrons_per_atom": 1.3, "centre_eV": -6.83, "lower_mark_eV": -8.5, "upper_mark_eV": -1.4}, "Ga 4p": {"electrons_per_atom": 2.3, "centre_eV": -3.26, "lower_mark_eV": -5.8, "upper_mark_eV": -0.5}, "Si 3p": {"electrons_per_atom": 2.9, "centre_eV": -3.95, "lower_mark_eV": -5.9, "upper_mark_eV": -0.7}}, "states_at_the_fermi_level_per_eV_per_atom": 0.32, "mean_states_per_eV_per_atom_in_ranges_from_the_fermi_level": {"−1.5 to 0 eV": 0.48, "−0.3 to 0 eV": 0.45, "0 to 0.3 eV": 0.31, "0 to 1.5 eV": 0.51}, "shares_at_the_fermi_level_percent": {"Sc 3d": 39, "Pd 4d": 17, "Ga 4p": 14, "Si 3p": 12, "Ga 4s": 1, "the rest": 19}, "states_at_the_fermi_level_per_eV_per_atom_of_its_element": {"Sc 3d": 0.5, "Pd 4d": 0.11, "Ga 4s": 0.028, "Ga 4p": 0.35, "Si 3p": 0.3}}, "structure": {"cell": {"a": 7.218, "b": 3.518, "c": 10.186}, "sites": [["Sc", "2a", 0, 0, 0], ["Sc", "2b", 0.5, 0, 0.0825], ["Pd", "4c", 0.2063, 0, 0.6742], ["Pd", "4c", 0.3064, 0, 0.4018], ["Ga", "2a", 0, 0, 0.2794], ["Si", "2b", 0.5, 0, 0.8025]], "relaxed_in": "r²SCAN", "starting_structure": "a calculated one from the Open Quantum Materials Database"}, "ground_state": {"method": "r²SCAN", "program": "our DFT code", "energy_above_hull_meV_per_atom": 11, "magnetic_order": "none"}, "notes_on_the_results": {"notes": ["Within 1.5 eV of the Fermi level the density of states, per eV and atom and averaged over about 0.1 eV, is highest (0.77) at +1.05 eV. Within 1.5 eV of the Fermi level it is lowest (0.29) at +0.10 eV."]}, "run_times": {"this_property": ["Our DFT code, r²SCAN single point with density of states (8 atoms, 605 k-points, 3,600-point k-mesh for the density of states): 54 s on 16 vCPUs (AMD EPYC)."]}}